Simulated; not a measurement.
{"formula": "ScTi2Co2", "space_group": "I4/mmm", "property": "plasma frequency and Fermi velocity", "method": {"name": "r²SCAN", "program": "The DFT code and BoltzTraP2 26.3.1", "known_error": "In our tests on 28 metals, its plasma frequencies missed the measured ones by 13% in the median and were mostly too high, most of all in the magnets Fe and FeSn, at 1.7 and 2.6 times the measured."}, "notes": ["BoltzTraP2 interpolated the bands from 264 irreducible k-points. The sums over the Fermi surface are at 300 K, without spin–orbit coupling. The plasma frequency is Drude's, unscreened. All electrons are taken to have one mean free path λ, which isn't calculated. Correlations that make electrons heavier are left out.", "The remaining notes are on the crystal's structure and ground state.", "r²SCAN puts the magnetic metals Cr, Fe and Co too low in energy beside many of their compounds, so one that has been made can seem unstable, most of all where that element is among its competing phases."], "values": {"plasma_frequency_eV": 3.48, "rms_fermi_velocity_1e5_m_per_s": 3.6, "resistivity_times_mean_free_path_1e-16_ohm_m2": 15.2, "lowest_plasma_frequency_eV": 3.35, "highest_plasma_frequency_eV": 3.72, "resistivity_times_mean_free_path_along_best_axis_1e-16_ohm_m2": 12.6, "resistivity_times_mean_free_path_along_worst_axis_1e-16_ohm_m2": 16.9}, "structure": {"cell": {"a": 4.07, "c": 9.526}, "sites": [["Sc", "2a", 0, 0, 0], ["Ti", "4d", 0, 0.5, 0.25], ["Co", "4e", 0, 0, 0.3874]], "relaxed_in": "r²SCAN", "starting_structure": "a calculated one from the Alexandria database"}, "ground_state": {"method": "r²SCAN", "program": "dft", "energy_above_hull_meV_per_atom": 159, "magnetic_order": "none"}, "notes_on_the_results": {"notes": ["The plasma frequency is 3.35 eV in the ab plane and 3.72 along c, with a root mean square of 3.48. On their own k-mesh, these sums have 0.56 states per eV and atom at the Fermi level.", "The resistivity times λ is 16.9 × 10⁻¹⁶ Ω m² in the ab plane and 12.6 along c, with a harmonic mean of 15.2."]}, "run_times": {"this_property": ["r²SCAN single point with band energies, 3 runs (5 atoms, 576 k-points): from 10 s (bands at 100 k-points) to 15 s (bands at 320 k-points) on 4 vCPUs (AMD EPYC), summing to 39 s.", "BoltzTraP2, band interpolation and Boltzmann transport, 2 runs (5 atoms, 5 bands): 4 s (100 irreducible k-points) and 4 s (264 irreducible k-points) on 4 vCPUs (AMD EPYC).", "Together these used 3.1 vCPU-minutes."]}}